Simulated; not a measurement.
{"formula": "CsCdBr3", "space_group": "P6_3/mmc", "property": "point defect", "of": {"defect": "Cd on Cs's site"}, "method": {"name": "HSE06 supercell at one k-point, with the atoms held where r²SCAN+rVV10 left them after a search in PBEsol, and corrected for its size", "program": "VASP 6.6.1, with our DFT code for the band gap and the permittivities, and pydefect 0.10.1 for the correction"}, "notes": ["Charges from +1 to −1 were calculated, in a supercell of 50 atoms whose images lie 10.1 Å apart. There, at one mean-value k-point, away from Γ, VASP relaxed 13 defect structures with PBEsol, and then, with r²SCAN+rVV10, the best at each charge that the defect held. A relaxation stops, often at its first step in the second functional, once it is predicted to gain under 4 meV more in the first or 8 meV in the second, and that gain is counted. One that runs out of steps may have up to 50 meV left. The size correction (after Kumagai and Oba) uses a static permittivity of 6.8 to 10.9 by axis.", "The remaining notes are on the crystal's structure and ground state.", "The gap of a halide in r²SCAN+rVV10 is typically 25 to 35% too narrow, by our tests."], "caution": "Some of these results are doubtful; see the notes after them.", "structure": {"cell": {"a": 7.637, "c": 6.656}, "sites": [["Cs", "2c", "1/3", "2/3", 0.25], ["Cd", "2a", 0, 0, 0], ["Br", "6h", 0.8321, 0.6642, 0.25]], "relaxed_in": "r²SCAN+rVV10", "starting_structure": "a measured one from the Crystallography Open Database"}, "values": {"host_band_gap_eV": 4.12, "stable_charges": [1, 0, -1], "transition_levels": [{"charges": "+1/0", "above_valence_band_eV": 2.49, "below_conduction_band_eV": 1.63}, {"charges": "0/-1", "above_valence_band_eV": 2.56, "below_conduction_band_eV": 1.56}]}, "ground_state": {"method": "r²SCAN+rVV10", "program": "our DFT code", "energy_above_hull_meV_per_atom": 0, "magnetic_order": "none"}, "notes_on_the_results": {"notes": ["VASP then ran HSE06 on three of the defect's structures and on the perfect cell, with the atoms held. Those are the states that were stable in r²SCAN or might become so, and the hybrid hasn't tested any other charge. The valence-band top is the perfect cell's highest level, moved by r²SCAN's step from its k-point to the true top, and the gap of 4.1 eV is HSE06's by our DFT code.", "As the Fermi level rises through the gap, the defect's charge goes from +1 to 0, then −1. (+1/0) lies 2.49 eV above the valence-band top and 1.63 eV below the conduction-band bottom. (0/−1) lies 2.56 eV above the valence-band top and 1.56 eV below the conduction-band bottom.", "Counting from the valence-band top, the study from r²SCAN+rVV10's energies, in the same gap, has (+1/0) at 2.33 eV; (0/−1) at 2.55 eV.", "At a charge of +1, it has 4 Br at 2.68 to 2.71 Å, where Cs had 12 Br at 3.82 to 3.98 Å (of which 8 Br are now 4.44 to 5.59 Å away), and lies 2.2 Å off the site. At a charge of 0, with one unpaired electron and 66% of the atoms' spin on one Cd, it has 5 Br at 3.00 to 4.10 Å, where Cs had 12 Br at 3.82 to 3.98 Å (of which 7 Br are now 4.08 to 5.39 Å away), and lies 1.4 Å off the site. At a charge of −1, it has 12 Br at 3.90 to 4.03 Å and 6 Cd at 4.67 to 4.73 Å, where Cs had 12 Br at 3.82 to 3.98 Å and 6 Cd at 4.71 Å.", "At a charge of +1 it has moved so far that it is really an interstitial beside a vacancy. Only the nearest neighbours are listed, so longer bonds may be left out.", "The charge 0 is stable by only 0.03 eV, which is within this method's error, so it may not be stable at all. HSE06 often makes so wide a gap too narrow, by a few tenths of an eV or, in the widest, by over 2 eV, so levels may lie further from one edge or both than is given, and one just inside the true gap may be missed.", "The remaining notes are on the crystal's structure and ground state.", "The crystal's relaxation began in space group P6_3mc with 10 atoms in the primitive cell, and ended within 0.03 Å of the higher symmetry of space group P6_3/mmc."], "on_the_method": {"known_error": "This sort of defect wasn't checked systematically, but donors' levels deeper than 0.1 eV were 0.3 eV from measured ones on average, and anion vacancies' 0.5 eV."}}, "run_times": {"this_property": ["Our DFT code, r²SCAN single point, 2 runs (10 atoms): 8 s (36 k-points) and 14 s (150 k-points) on 4 vCPUs (AMD EPYC).", "Our DFT code, r²SCAN single point with band energies, 2 runs (10 atoms, 36 k-points): 10 s (bands at 8 k-points) and 17 s (bands at 40 k-points) on 4 vCPUs (AMD EPYC).", "Our DFT code, HSE06 single point with band energies (10 atoms, 3×3×3 k-mesh, bands at 1 k-point): 64 s on 16 vCPUs (Intel Xeon).", "Our DFT code, r²SCAN single point with band energies (10 atoms, 80 k-points, bands at 4 k-points): 14 s on 4 vCPUs (Intel Xeon 6975P-C).", "Our DFT code, r²SCAN DFPT Γ-point phonons, permittivity and Born charges with their ground state (10 atoms, 36 k-points, further k-points of its own for the field's response): 2.8 min on 4 vCPUs (Intel Xeon Platinum 8175M).", "pydefect, finite-size charge corrections, 13 runs: 2 to 3 s each on 4 vCPUs (AMD EPYC), summing to 32 s.", "Its runs, timed or not, include those on the perfect crystal, and the semilocal search for the defect's structures."]}}